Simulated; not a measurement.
{"material": "Sn(100) on YAlO₃(100) (orthorhombic perovskite structure)", "family": "metal films on oxides and halides", "design": {"metal": "Sn(100)", "substrate": "YAlO3(100)"}, "interface": "Sn(100) on YAlO₃(100) (orthorhombic perovskite structure)", "metal_structure": "β-tin", "model": "A clean film on a clean face, at 0 K. It is strained to a common cell with at least six of its atoms to a layer, and never to a smaller one or a multiple of that, even where the two lattices match, so it usually meets the face at many different sites. The work of adhesion is the work to part them, or twice the metal's surface energy if that is less. The contact angle follows from it by the Young–Dupré equation.", "method": "r²SCAN+rVV10 with PAW at 450 eV, in the DFT code. The learned potential PET-MAD searched for the face's reconstruction and the film's placing, and DFT relaxed the lowest that it found, with the ceramic's lower half held and the film's outer layers rigid. There is no dipole correction. Each material's crystal and surface energy, and an insulator's band edges, were calculated once beforehand, and aren't among this design's timed runs.", "check_against_measurements": {"summary": "The work of adhesion was compared with published wetting, mostly read at second hand (Harding 1970, Ogino 1973, Li 1992, Gladkikh 2015, and others). Nearly all is of liquid drops, whose works were divided by 0.78, the median ratio of the liquids' measured tensions to the calculated surface energies. On 46 pairs, changes were 0.73 J/m² off, against 0.84 for predicting none, but changes of substrate alone were no better than predicting none, and Fe, Co and Ni on silica came out about 1 J/m² too low. So the least change is supported only for a change of metal. A single contact angle, fitted to all pairs, does better, at 0.60. Pairs that reacted in the laboratory were left out, though some are allowed here, such as Ti on MgO. The angle was not scored, and the height and the barrier are unchecked. Three pairs that were found later, on Y₂O₃ and BaTiO₃, were missed by 0.4 to 0.6 J/m², and leave those figures nearly as they are. Only 16 of the listed crystals were compared, so the rest are unchecked, as are films of Sb, Bi and compounds.", "properties": {"work of adhesion": {"bar": "missed, with an error in a change of 0.73 J/m² where at most 0.45 was allowed, and 73% of signs right where 80% were needed", "least_change_taken_as_resolved": "0.8 J/m²"}}, "failed": {"a work of adhesion's change between two substrates": "an error in a change of 0.68 J/m², against a bar of 0.45 and 0.60 for predicting no change"}}, "warnings": ["To fit the cell, the film is strained by over 7% in one direction, far more than a thick film would hold. The work to part is that strained film's, while the metal's surface energy, which sets the contact angle and caps the work of adhesion, is the unstrained one."], "caution": "Some of these results are doubtful; see the notes after them.", "work_of_adhesion_J_per_m2": 0.67, "work_to_part_J_per_m2": 0.67, "work_to_part_before_sides_relax_J_per_m2": 1.08, "work_to_part_by_PET_MAD_J_per_m2": 0.5, "given_back_as_sides_relax_J_per_m2": {"film": 0.29, "ceramic": 0.13}, "contact_angle_degrees": 83, "metal_surface_energy_J_per_m2": 0.59, "ceramic_surface_energy_mean_of_both_faces_J_per_m2": 1.93, "first_layer_above_highest_ceramic_atom_angstrom": 2.27, "first_layer_to_nearest_ceramic_atom": {"Sn–O": {"least_angstrom": 2.27, "mean_angstrom": 2.88, "film_atoms": 12, "film_atoms_near_the_least": 6, "near_means_within_angstrom": 0.35}, "Sn–Y": {"least_angstrom": 3.14, "mean_angstrom": 3.57, "film_atoms": 12, "film_atoms_near_the_least": 4, "near_means_within_angstrom": 0.35}, "Sn–Al": {"least_angstrom": 3.49, "mean_angstrom": 3.78, "film_atoms": 12, "film_atoms_near_the_least": 7, "near_means_within_angstrom": 0.35}}, "in_the_top_angstrom_of_a_cell_of_the_bare_face": "4 O, 1 Y and 2 Al", "area_angstrom2": 114.2, "film_principal_strains": [0.0816, -0.0497], "angle_as_laid_between_film_shortest_in_plane_bond_and_face_shortest_repeat_degrees": 22.1, "k_mesh": [3, 2, 1], "electron_barrier_with_HSE06_edges_eV": 2.76, "ceramic_HSE06_gap_on_its_mesh_eV": 7.38, "barrier_range_over_the_middle_atoms_eV": 0.21, "barrier_definition": "The bulk's HSE06 conduction edge, lined up on the electrostatic potential at the slab's middle atoms, less the slab's r²SCAN+rVV10 Fermi level. The range is the span of those atoms' line-ups. That span is between single sites of a thin, relaxed slab, and isn't the mean's error. In 173 test designs the innermost atoms alone moved the mean by at most about 0.25 eV.", "bulk_HSE06_and_r2SCAN_edges_seconds_on_16_CPUs": 37, "crystals": ["YAlO₃ is indexed in Pnma, with a = 5.310 Å, b = 7.362 Å, c = 5.168 Å, as DFT relaxed it. It started from the Materials Project's entry mp-3792, which PET-MAD relaxed first."], "structure_relaxed_by_PET_MAD": {"cell_angstrom": [[-7.362, 5.168, 0.0], [-7.362, -10.337, 0.0], [0.0, 0.0, 32.221]], "elements": ["O", "O", "O", "O", "O", "O", "Y", "Y", "Y", "O", "O", "O", "Al", "Al", "Al", "Al", "Al", "Al", "O", "O", "O", "Y", "Y", "Y", "O", "O", "O", "O", "O", "O", "O", "O", "O", "O", "O", "O", "Y", "Y", "Y", "O", "O", "O", "Al", "Al", "Al", "Al", "Al", "Al", "O", "O", "O", "Y", "Y", "Y", "O", "O", "O", "O", "O", "O", "O", "O", "O", "O", "O", "O", "Y", "Y", "Y", "O", "O", "O", "Al", "Al", "Al", "Al", "Al", "Al", "O", "O", "O", "Y", "Y", "Y", "O", "O", "O", "O", "O", "O", "O", "O", "O", "O", "O", "O", "Y", "Y", "Y", "O", "O", "O", "Al", "Al", "Al", "Al", "Al", "Al", "O", "O", "O", "Y", "Y", "Y", "O", "O", "O", "O", "O", "O", "Sn", "Sn", "Sn", "Sn", "Sn", "Sn", "Sn", "Sn", "Sn", "Sn", "Sn", "Sn", "Sn", "Sn", "Sn", "Sn", "Sn", "Sn", "Sn", "Sn", "Sn", "Sn", "Sn", "Sn", "Sn", "Sn", "Sn", "Sn", "Sn", "Sn", "Sn", "Sn", "Sn", "Sn", "Sn", "Sn", "Sn", "Sn", "Sn", "Sn", "Sn", "Sn", "Sn", "Sn", "Sn", "Sn", "Sn", "Sn"], "positions_angstrom": [[-7.246, -8.692, 5.5], [-7.246, 1.644, 5.5], [-7.246, -3.524, 5.5], [-11.162, -3.524, 5.5], [-3.8, 1.644, 5.5], [-3.8, -3.524, 5.5], [-9.204, -2.726, 6.146], [-9.204, -7.895, 6.146], [-9.204, 2.442, 6.146], [-5.522, -5.597, 6.19], [-12.885, -5.597, 6.19], [-5.522, -0.428, 6.19], [-7.26, -5.041, 6.499], [-14.622, -5.041, 6.499], [-7.26, 0.127, 6.499], [-11.147, -5.041, 6.499], [-3.785, 0.127, 6.499], [-3.785, -5.041, 6.499], [-9.203, -4.952, 6.425], [-1.841, 0.217, 6.425], [-9.203, 0.217, 6.425], [-12.885, -2.613, 6.552], [-5.522, 2.555, 6.552], [-5.522, -2.613, 6.552], [-10.752, -1.499, 7.439], [-10.752, -6.668, 7.439], [-3.39, -1.499, 7.439], [-7.655, -1.499, 7.439], [-7.655, -6.668, 7.439], [-7.655, 3.669, 7.439], [-11.364, -4.132, 8.054], [-4.002, 1.036, 8.054], [-4.002, -4.132, 8.054], [-7.042, -9.301, 8.054], [-7.042, 1.036, 8.054], [-7.042, -4.132, 8.054], [-9.203, -0.115, 8.748], [-9.203, -5.284, 8.748], [-1.841, -0.115, 8.748], [-5.522, -7.305, 8.93], [-5.522, 3.032, 8.93], [-5.522, -2.137, 8.93], [-7.33, -2.571, 9.038], [-7.33, -7.74, 9.038], [-7.33, 2.597, 9.038], [-11.076, -2.571, 9.038], [-3.714, 2.597, 9.038], [-3.714, -2.571, 9.038], [-9.203, -2.997, 9.087], [-9.203, -8.166, 9.087], [-9.203, 2.172, 9.087], [-12.884, -5.116, 9.427], [-5.522, 0.053, 9.427], [-5.522, -5.116, 9.427], [-7.685, -1.067, 10.169], [-7.685, -6.236, 10.169], [-7.685, 4.102, 10.169], [-10.72, -1.067, 10.169], [-10.72, -6.236, 10.169], [-3.358, -1.067, 10.169], [-7.056, -8.811, 10.699], [-7.057, 1.525, 10.697], [-7.055, -3.643, 10.698], [-11.352, -3.643, 10.701], [-3.989, 1.526, 10.698], [-3.988, -3.643, 10.698], [-9.203, -2.541, 11.368], [-9.201, -7.706, 11.368], [-1.843, -2.542, 11.368], [-5.522, -5.593, 11.686], [-12.885, -5.592, 11.685], [-5.52, -0.421, 11.686], [-7.38, -5.178, 11.772], [-0.02, -0.012, 11.769], [-7.383, -0.011, 11.77], [-11.024, -5.18, 11.772], [-3.661, -0.011, 11.771], [-11.024, -0.012, 11.769], [-9.202, -4.738, 11.92], [-1.84, 0.435, 11.914], [-9.204, 0.431, 11.919], [-12.888, -2.673, 12.059], [-5.524, 2.498, 12.052], [-5.517, -2.668, 12.054], [-10.719, -1.561, 12.788], [-10.713, -6.73, 12.788], [-3.347, -1.56, 12.794], [-7.69, -1.56, 12.783], [-7.69, -6.727, 12.798], [-7.696, 3.605, 12.789], [-11.358, -4.152, 13.459], [-3.987, 1.024, 13.452], [-3.988, -4.145, 13.451], [-7.057, -9.318, 13.459], [-7.059, 1.016, 13.452], [-7.047, -4.143, 13.45], [-9.21, -0.048, 14.21], [-9.2, -5.214, 14.213], [-1.835, -0.033, 14.197], [-5.522, -7.445, 14.335], [-5.524, 2.896, 14.321], [-5.518, -2.262, 14.322], [-7.443, -2.524, 14.312], [-7.437, -7.689, 14.338], [-7.45, 2.634, 14.321], [-10.962, -2.532, 14.316], [-10.963, -7.694, 14.32], [-3.597, -2.522, 14.336], [-9.201, -3.039, 14.54], [-9.201, -8.199, 14.572], [-9.207, 2.116, 14.581], [-12.893, -5.26, 14.817], [-5.523, -0.078, 14.81], [-5.511, -5.241, 14.806], [-7.558, -1.055, 15.394], [-7.533, -6.196, 15.409], [-7.564, 4.11, 15.398], [-10.861, -1.065, 15.404], [-10.861, -6.219, 15.399], [-3.48, -1.027, 15.404], [-7.447, -1.202, 17.607], [-10.926, -6.362, 17.61], [-5.334, -3.596, 17.572], [-9.002, -8.756, 17.86], [-9.283, 1.302, 17.968], [-13.0, -3.859, 17.701], [-9.275, -3.727, 17.806], [-5.582, 1.476, 17.575], [-7.33, -6.188, 17.635], [-3.462, -1.032, 17.626], [-11.048, -1.24, 17.615], [-7.557, 3.933, 17.613], [-9.378, -3.769, 20.665], [-5.666, 1.396, 20.452], [-7.12, -5.686, 20.974], [-3.43, -0.494, 20.983], [-4.463, -7.227, 20.987], [-0.762, -2.1, 20.948], [-7.41, -1.298, 20.886], [-11.13, -6.463, 20.897], [-5.198, -3.301, 20.501], [-8.806, -8.42, 20.752], [-9.891, 0.482, 20.776], [-13.5, -4.62, 20.554], [-6.896, -1.731, 23.787], [-10.577, -6.9, 23.787], [-4.442, -3.454, 23.787], [-8.123, -8.622, 23.787], [-9.35, -0.008, 23.787], [-13.031, -5.177, 23.787], [-8.123, -4.746, 23.787], [-4.442, 0.422, 23.787], [-5.669, -6.469, 23.787], [-1.988, -1.3, 23.787], [-10.577, -3.023, 23.787], [-6.896, 2.145, 23.787], [-9.963, -3.454, 26.721], [-6.282, 1.715, 26.721], [-7.509, -5.177, 26.721], [-3.828, -0.008, 26.721], [-5.055, -6.9, 26.721], [-1.374, -1.731, 26.721], [-7.509, -1.3, 26.721], [-11.19, -6.469, 26.721], [-5.055, -3.023, 26.721], [-8.736, -8.192, 26.721], [-9.963, 0.422, 26.721], [-13.644, -4.746, 26.721]]}, "structure_relaxed_by_DFT": {"cell_angstrom": [[-7.362, 5.168, 0.0], [-7.362, -10.337, 0.0], [0.0, 0.0, 32.221]], "elements": ["O", "O", "O", "O", "O", "O", "Y", "Y", "Y", "O", "O", "O", "Al", "Al", "Al", "Al", "Al", "Al", "O", "O", "O", "Y", "Y", "Y", "O", "O", "O", "O", "O", "O", "O", "O", "O", "O", "O", "O", "Y", "Y", "Y", "O", "O", "O", "Al", "Al", "Al", "Al", "Al", "Al", "O", "O", "O", "Y", "Y", "Y", "O", "O", "O", "O", "O", "O", "O", "O", "O", "O", "O", "O", "Y", "Y", "Y", "O", "O", "O", "Al", "Al", "Al", "Al", "Al", "Al", "O", "O", "O", "Y", "Y", "Y", "O", "O", "O", "O", "O", "O", "O", "O", "O", "O", "O", "O", "Y", "Y", "Y", "O", "O", "O", "Al", "Al", "Al", "Al", "Al", "Al", "O", "O", "O", "Y", "Y", "Y", "O", "O", "O", "O", "O", "O", "Sn", "Sn", "Sn", "Sn", "Sn", "Sn", "Sn", "Sn", "Sn", "Sn", "Sn", "Sn", "Sn", "Sn", "Sn", "Sn", "Sn", "Sn", "Sn", "Sn", "Sn", "Sn", "Sn", "Sn", "Sn", "Sn", "Sn", "Sn", "Sn", "Sn", "Sn", "Sn", "Sn", "Sn", "Sn", "Sn", "Sn", "Sn", "Sn", "Sn", "Sn", "Sn", "Sn", "Sn", "Sn", "Sn", "Sn", "Sn"], "positions_angstrom": [[-7.246, -8.692, 5.5], [-7.246, 1.644, 5.5], [-7.246, -3.524, 5.5], [-11.162, -3.524, 5.5], [-3.8, 1.644, 5.5], [-3.8, -3.524, 5.5], [-9.204, -2.726, 6.146], [-9.204, -7.895, 6.146], [-9.204, 2.442, 6.146], [-5.522, -5.597, 6.19], [-12.885, -5.597, 6.19], [-5.522, -0.428, 6.19], [-7.26, -5.041, 6.499], [-14.622, -5.041, 6.499], [-7.26, 0.127, 6.499], [-11.147, -5.041, 6.499], [-3.785, 0.127, 6.499], [-3.785, -5.041, 6.499], [-9.203, -4.952, 6.425], [-1.841, 0.217, 6.425], [-9.203, 0.217, 6.425], [-12.885, -2.613, 6.552], [-5.522, 2.555, 6.552], [-5.522, -2.613, 6.552], [-10.752, -1.499, 7.439], [-10.752, -6.668, 7.439], [-3.39, -1.499, 7.439], [-7.655, -1.499, 7.439], [-7.655, -6.668, 7.439], [-7.655, 3.669, 7.439], [-11.364, -4.132, 8.054], [-4.002, 1.036, 8.054], [-4.002, -4.132, 8.054], [-7.042, -9.301, 8.054], [-7.042, 1.036, 8.054], [-7.042, -4.132, 8.054], [-9.203, -0.115, 8.748], [-9.203, -5.284, 8.748], [-1.841, -0.115, 8.748], [-5.522, -7.305, 8.93], [-5.522, 3.032, 8.93], [-5.522, -2.137, 8.93], [-7.33, -2.571, 9.038], [-7.33, -7.74, 9.038], [-7.33, 2.597, 9.038], [-11.076, -2.571, 9.038], [-3.714, 2.597, 9.038], [-3.714, -2.571, 9.038], [-9.203, -2.997, 9.087], [-9.203, -8.166, 9.087], [-9.203, 2.172, 9.087], [-12.884, -5.116, 9.427], [-5.522, 0.053, 9.427], [-5.522, -5.116, 9.427], [-7.685, -1.067, 10.169], [-7.685, -6.236, 10.169], [-7.685, 4.102, 10.169], [-10.72, -1.067, 10.169], [-10.72, -6.236, 10.169], [-3.358, -1.067, 10.169], [-7.052, -8.812, 10.669], [-7.057, 1.524, 10.668], [-7.05, -3.644, 10.67], [-11.354, -3.644, 10.671], [-3.992, 1.524, 10.665], [-3.988, -3.644, 10.669], [-9.203, -2.541, 11.382], [-9.201, -7.702, 11.383], [-1.846, -2.545, 11.384], [-5.521, -5.591, 11.664], [-12.887, -5.588, 11.667], [-5.521, -0.418, 11.666], [-7.377, -5.167, 11.773], [-0.022, -0.004, 11.763], [-7.386, -0.002, 11.77], [-11.023, -5.168, 11.772], [-3.663, -0.002, 11.767], [-11.025, -0.002, 11.77], [-9.199, -4.735, 11.887], [-1.841, 0.437, 11.874], [-9.207, 0.431, 11.889], [-12.89, -2.673, 12.048], [-5.523, 2.497, 12.036], [-5.513, -2.67, 12.045], [-10.728, -1.555, 12.763], [-10.72, -6.721, 12.756], [-3.354, -1.554, 12.77], [-7.685, -1.555, 12.751], [-7.679, -6.722, 12.768], [-7.693, 3.614, 12.762], [-11.36, -4.147, 13.404], [-3.989, 1.037, 13.397], [-3.991, -4.144, 13.41], [-7.063, -9.311, 13.41], [-7.057, 1.025, 13.402], [-7.036, -4.136, 13.407], [-9.222, -0.058, 14.227], [-9.188, -5.222, 14.22], [-1.834, -0.029, 14.186], [-5.524, -7.473, 14.303], [-5.527, 2.888, 14.272], [-5.519, -2.265, 14.278], [-7.443, -2.516, 14.268], [-7.434, -7.676, 14.307], [-7.457, 2.635, 14.282], [-10.962, -2.535, 14.274], [-10.966, -7.681, 14.28], [-3.601, -2.514, 14.316], [-9.199, -3.039, 14.473], [-9.203, -8.183, 14.501], [-9.21, 2.115, 14.516], [-12.904, -5.274, 14.767], [-5.523, -0.082, 14.772], [-5.498, -5.258, 14.797], [-7.543, -1.055, 15.352], [-7.51, -6.187, 15.37], [-7.57, 4.094, 15.367], [-10.883, -1.099, 15.386], [-10.872, -6.206, 15.353], [-3.484, -1.0, 15.354], [-7.399, -1.252, 17.614], [-10.948, -6.411, 17.614], [-5.114, -3.399, 17.487], [-8.806, -8.636, 17.785], [-9.478, 1.038, 17.856], [-13.14, -4.083, 17.668], [-9.174, -3.798, 17.769], [-5.53, 1.521, 17.492], [-7.057, -6.06, 17.677], [-3.38, -0.821, 17.629], [-11.205, -1.547, 17.638], [-7.677, 3.691, 17.598], [-9.24, -3.756, 20.681], [-5.564, 1.412, 20.394], [-7.076, -5.882, 20.906], [-3.405, -0.662, 20.93], [-4.255, -7.037, 20.928], [-0.592, -1.952, 20.91], [-7.312, -1.27, 20.803], [-11.002, -6.482, 20.806], [-5.2, -3.409, 20.433], [-8.803, -8.595, 20.708], [-9.676, 0.67, 20.743], [-13.263, -4.452, 20.571], [-6.938, -1.656, 23.706], [-10.619, -6.824, 23.706], [-4.484, -3.378, 23.706], [-8.165, -8.547, 23.706], [-9.392, 0.067, 23.706], [-13.073, -5.101, 23.706], [-8.165, -4.671, 23.706], [-4.484, 0.498, 23.706], [-5.711, -6.393, 23.706], [-2.03, -1.225, 23.706], [-10.619, -2.948, 23.706], [-6.938, 2.221, 23.706], [-10.006, -3.378, 26.64], [-6.324, 1.79, 26.64], [-7.552, -5.101, 26.64], [-3.87, 0.067, 26.64], [-5.098, -6.824, 26.64], [-1.416, -1.656, 26.64], [-7.552, -1.225, 26.64], [-11.233, -6.394, 26.64], [-5.098, -2.948, 26.64], [-8.778, -8.116, 26.64], [-10.006, 0.498, 26.64], [-13.687, -4.671, 26.64]]}, "notes_on_the_results": {"warnings": ["The first layer's atoms have moved sideways against one another by 0.6 Å in rms, so that layer has turned or rearranged under the rest of the film, and the results are for that structure. In PET-MAD this placing takes 0.50 J/m² to part, against a median of 0.46 for all 16."]}, "run_times": ["search of a film's placings with PET-MAD (168 atoms): 209 s on 16 vCPUs (AMD EPYC).", "r²SCAN+rVV10 relaxation of a slab, 5 runs (48 to 168 atoms): 62 to 999 s each on 16 vCPUs (AMD EPYC, Intel Xeon).", "r²SCAN+rVV10 levels of a slab (168 atoms): 117 s on 16 vCPUs (Intel Xeon)."]}